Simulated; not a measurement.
{"formula": "RhPtCuZn", "space_group": "F-43m", "property": "Bader charges", "method": {"name": "r²SCAN, with Bader's analysis of the density", "program": "our DFT code", "known_error": "In our tests on over 100 crystals, our DFT code's and VASP's mean charges of an element differed by 0.01 e in the median, and by about 0.3 e at most, in perchlorates, where our DFT code's match a calculation with all the electrons."}, "notes": ["A Bader charge is not an oxidation state: in a salt it's usually smaller, and in an alloy it also counts how the atoms share the space.", "Our own script averages the atoms' charges, and gives any maximum of the density on a bond between two like atoms of a non-metal or metalloid to those atoms.", "Electrons between the atoms, as in an electride, count as an atom's unless the density has a maximum there.", "The values leave out spin–orbit coupling."], "values": {"mean_charges_e": {"Rh": -0.22, "Pt": -0.68, "Cu": 0.31, "Zn": 0.59}, "mean_basin_volumes_Å3": {"Rh": 15.4, "Pt": 17.9, "Cu": 10.2, "Zn": 9.9}}, "structure": {"cell": {"a": 5.978}, "sites": [["Rh", "4a", 0, 0, 0], ["Pt", "4b", 0.5, 0.5, 0.5], ["Cu", "4c", 0.25, 0.25, 0.25], ["Zn", "4d", 0.75, 0.75, 0.75]], "relaxed_in": "r²SCAN", "starting_structure": "a calculated one from the Alexandria database"}, "ground_state": {"method": "r²SCAN", "program": "our DFT code", "energy_above_hull_meV_per_atom": 64, "magnetic_order": "none"}, "run_times": {"this_property": ["Our DFT code, r²SCAN single point with Bader charges (4 atoms, 16×16×16 k-mesh): 14 s on 4 vCPUs (AMD EPYC)."]}}